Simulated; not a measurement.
{"formula": "CaMgAg2Sb2", "space_group": "Pm", "property": "Mössbauer parameters", "of": {"nucleus": "121Sb"}, "method": {"name": "r²SCAN", "program": "dft", "known_error": "In our tests its isomer shifts missed 16 measured ones by 0.5 mm/s on average, and its quadrupole couplings missed 83 measured ones of various elements, three of them Sb's, by 10% in the median."}, "notes": ["The parameters are for atoms at rest. Velocities are for the γ ray of 37.13 keV. The coupling is eQVzz, for the ground level's tabulated quadrupole moment Q of −543 mb (Stone, IAEA, INDC(NDS)-0833, 2021). A site's number counts its element's sites in the structure's order.", "The isomer shift is against InSb, from the density at the nucleus by a straight line that is fitted to the measured shifts of 16 sites. In our tests that line put InSb itself at +0.47 mm/s, and not at zero. How well it ranks similar crystals hasn't been tested.", "Spin–orbit coupling is left out, which can move the gradients at and beside Sb. In our tests it moved some heavy elements' by next to nothing, and Bi's in Bi₂Se₃ by over half.", "Where the asymmetry is near 1, the signs and Vzz's axis say little."], "structure": {"cell": {"a": 9.421, "b": 4.707, "c": 14.114, "beta": 109.26}, "sites": [["Ca", "1a", 0, 0, 0], ["Ca", "1a", 0.2507, 0, 0.4962], ["Ca", "1a", 0.5054, 0, 0.9963], ["Ca", "1b", 0.1254, 0.5, 0.7397], ["Mg", "1a", 0.7432, 0, 0.4913], ["Mg", "1b", 0.3741, 0.5, 0.244], ["Mg", "1b", 0.6507, 0.5, 0.751], ["Mg", "1b", 0.8795, 0.5, 0.2547], ["Ag", "1a", 0.1882, 0, 0.8722], ["Ag", "1a", 0.4412, 0, 0.3627], ["Ag", "1a", 0.6873, 0, 0.8607], ["Ag", "1a", 0.9272, 0, 0.3708], ["Ag", "1b", 0.0658, 0.5, 0.1349], ["Ag", "1b", 0.3493, 0.5, 0.6307], ["Ag", "1b", 0.5729, 0.5, 0.1317], ["Ag", "1b", 0.8006, 0.5, 0.6084], ["Sb", "1a", 0.1248, 0, 0.2507], ["Sb", "1a", 0.3801, 0, 0.7462], ["Sb", "1a", 0.6286, 0, 0.2463], ["Sb", "1a", 0.8725, 0, 0.7381], ["Sb", "1b", 0.2531, 0.5, 0.0014], ["Sb", "1b", 0.5003, 0.5, 0.4872], ["Sb", "1b", 0.7529, 0.5, 0.9955], ["Sb", "1b", 1, 0.5, 0.4938]], "relaxed_in": "r²SCAN", "starting_structure": "a calculated one from the Open Quantum Materials Database"}, "values": {"sites": {"Sb1": {"isomer_shift_mm_per_s": 0.81, "quadrupole_coupling_mm_per_s": 6.69, "Vzz_1e21_V_per_m2": -15.3, "asymmetry": 0.1, "Vzz_axis": "at 57° to its shortest bond (to Ag)"}, "Sb2": {"isomer_shift_mm_per_s": 1.11, "quadrupole_coupling_mm_per_s": 3.74, "Vzz_1e21_V_per_m2": -8.52, "asymmetry": 0.23, "Vzz_axis": "at 40° to its shortest bond (to Ag)"}, "Sb3": {"isomer_shift_mm_per_s": 0.91, "quadrupole_coupling_mm_per_s": 3.39, "Vzz_1e21_V_per_m2": -7.74, "asymmetry": 0.38, "Vzz_axis": "at 54° to its shortest bond (to Ag)"}, "Sb4": {"isomer_shift_mm_per_s": 0.88, "quadrupole_coupling_mm_per_s": -1.28, "Vzz_1e21_V_per_m2": 2.91, "asymmetry": 0.35, "Vzz_axis": "at 88° to its shortest bond (to Ag)"}, "Sb5": {"isomer_shift_mm_per_s": 1.02, "quadrupole_coupling_mm_per_s": -3.84, "Vzz_1e21_V_per_m2": 8.76, "asymmetry": 0.29, "Vzz_axis": "towards a neighbouring Mg"}, "Sb6": {"isomer_shift_mm_per_s": 0.94, "quadrupole_coupling_mm_per_s": -3.11, "Vzz_1e21_V_per_m2": 7.09, "asymmetry": 0.38, "Vzz_axis": "at 62° to its shortest bond (to Ag)"}, "Sb7": {"isomer_shift_mm_per_s": 0.9, "quadrupole_coupling_mm_per_s": -6.55, "Vzz_1e21_V_per_m2": 14.9, "asymmetry": 0.13, "Vzz_axis": "towards a neighbouring Mg"}, "Sb8": {"isomer_shift_mm_per_s": 0.85, "quadrupole_coupling_mm_per_s": 1.09, "Vzz_1e21_V_per_m2": -2.48, "asymmetry": 0.95, "Vzz_axis": "at 30° to its shortest bond (to Ag)"}}, "mean_isomer_shift_mm_per_s": 0.93}, "ground_state": {"method": "r²SCAN", "program": "dft", "energy_above_hull_meV_per_atom": 76, "magnetic_order": "none"}, "notes_on_the_results": {"notes": ["By Löwdin's projections, Sb1's valence shell holds 1.73 s and 4.32 p electrons, of which the p orbital along the axis of Vzz holds 1.47 electrons, and the two across it 1.43 each on average; Sb5's valence shell holds 1.67 s and 4.21 p electrons, of which the p orbital along the axis of Vzz holds 1.39 electrons, and the two across it 1.41 each on average; Sb7's valence shell holds 1.68 s and 4.26 p electrons, of which the p orbital along the axis of Vzz holds 1.40 electrons, and the two across it 1.43 each on average. These counts move charge from anions to cations, so they compare only between sites with like neighbours, and to about 0.03 electron. In our tests an imbalance of under 0.2 electron followed the gradient poorly. In a few test crystals an s electron was worth about −19 mm/s of shift, and a p electron +1."]}, "run_times": {"this_property": ["r²SCAN single point with electric field gradients, 2 runs (24 atoms): 1.8 min (168 k-points) and 3.5 min (336 k-points) on 16 vCPUs (Intel Xeon).", "r²SCAN single point (24 atoms, 168 k-points): 2.4 min on 16 vCPUs (Intel Xeon).", "Together these used 2.0 vCPU-hours."]}}